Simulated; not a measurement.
{"formula": "CaIn2P2", "space_group": "P6_3/mmc", "property": "point defect", "of": {"defect": "As on P's site"}, "method": {"name": "r²SCAN supercell at one k-point, searched from several starting structures in PBEsol, corrected for its size, and set against HSE06's band edges", "program": "VASP 6.6.1, with our DFT code for the band edges and the permittivity, and pydefect 0.10.1 for the correction", "known_error": "This sort of defect wasn't checked systematically, but donors' levels deeper than 0.1 eV were 0.4 eV from measured ones on average, and anion vacancies' 0.6 eV; formation energies were 0.5 eV off for Schottky and Frenkel pairs, nearly all in halides, and a like calculation of neutral oxygen vacancies was 0.8 eV off."}, "notes": ["Charges from +2 to −2 were calculated, in a supercell of 70 atoms whose images lie 10.7 Å apart. There, at one mean-value k-point, away from Γ, VASP relaxed 16 defect structures with PBEsol, and then, with r²SCAN, the best at each charge that the defect held. A relaxation stops, often at its first step in the second functional, once it is predicted to gain under 4 meV more in the first or 8 meV in the second, and that gain is counted. One that runs out of steps may have up to 50 meV left. The size correction (after Kumagai and Oba) uses a static permittivity of 15.9 to 19.5 by axis.", "An electron that might trap itself beside it wasn't sought. Only the nearest neighbours are listed, so longer bonds may be left out."], "caution": "Some of these results are doubtful; see the notes after them.", "values": {"host_band_gap_eV": 1.12, "stable_charges": [0], "transition_levels": [], "formation_energy_with_fermi_level_at_valence_band_top_eV": {"0": 0.02}, "formation_energy_with_fermi_level_in_mid_gap_eV": 0.02, "growth_for_these_energies": {"favours_the_defect": "most", "chemical_potentials_from_elements_at_0_K_eV": {"As": -0.39, "P": -0.4}, "in_equilibrium_with": ["solid CaIn₂As₂ (structure by analogy)"]}}, "structure": {"cell": {"a": 4.048, "c": 17.479}, "sites": [["Ca", "2a", 0, 0, 0], ["In", "4f", "1/3", "2/3", 0.1701], ["P", "4f", "1/3", "2/3", 0.6027]], "relaxed_in": "r²SCAN", "starting_structure": "a measured one from the Crystallography Open Database"}, "ground_state": {"method": "r²SCAN", "program": "our DFT code", "energy_above_hull_meV_per_atom": 0, "magnetic_order": "none"}, "notes_on_the_results": {"notes": ["Aligned by the mean electrostatic potential, HSE06's valence-band top lies 0.17 eV below r²SCAN's, and its conduction-band bottom 0.10 eV above r²SCAN's, whose gap is 0.84 eV with the supercell's settings. Unless it is said below, a deep level stays put while those edges move, so its depth changes by that edge's shift.", "The defect is neutral at every Fermi level, with no level in the gap.", "At a charge of 0, it has 3 In at 2.67 Å and 3 Ca at 2.99 Å, where P had 3 In at 2.62 Å and 3 Ca at 2.95 Å.", "With the Fermi level at the valence-band top, the formation energy is 3.13 eV at a charge of +2. By these runs that charge is never stable, and in a larger cell the defect may not keep it.", "The remaining notes are on the crystal's structure and ground state.", "At its size, the gap in r²SCAN is typically 20 to 40% too narrow, by our tests, and can be under half the real one."]}, "run_times": {"this_property": ["Our DFT code, r²SCAN single point (10 atoms, 72 k-points): 11 s on 4 vCPUs (Intel Xeon Platinum 8488C).", "Our DFT code, HSE06 single point with band energies (10 atoms, 98 k-points, bands at 3 k-points): 84 s on 16 vCPUs (AMD EPYC).", "Our DFT code, r²SCAN single point with band energies (10 atoms, 98 k-points, bands at 4 k-points): 9 s on 4 vCPUs (AMD EPYC).", "Our DFT code, r²SCAN DFPT Γ-point phonons, permittivity and Born charges with their ground state (10 atoms, 128 k-points, further k-points of its own for the field's response): 95 s on 16 vCPUs (Intel Xeon).", "pydefect, finite-size charge corrections, 14 runs: 2 to 3 s each on 4 vCPUs, summing to 29 s.", "Its runs, timed or not, include those on the perfect crystal, and any on an element, but not those behind its hull of competing phases."]}}